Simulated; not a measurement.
{"formula": "Cu2ZnSiSe2S2", "space_group": "C2", "property": "point defect", "of": {"defect": "F on S's site"}, "method": {"name": "DD-RSH-CAM supercell at one k-point, with the atoms held where r²SCAN left them after a search in PBEsol, and corrected for its size", "program": "VASP 6.6.1, with our DFT code for the band gap and the permittivities, and pydefect 0.10.1 for the correction", "known_error": "Seventeen donors' levels were 0.19 eV from measured ones on average, but the six deeper than 0.1 eV were 0.4 off and the worst 1.7."}, "notes": ["Charges from +1 to −1 were calculated, in a supercell of 48 atoms whose images lie 10.1 Å apart. There, at one mean-value k-point, away from Γ, VASP relaxed eleven defect structures with PBEsol, and then, with r²SCAN, the best at each charge that the defect held. A relaxation stops, often at its first step in the second functional, once it is predicted to gain under 4 meV more in the first or 8 meV in the second, and that gain is counted. One that runs out of steps may have up to 50 meV left. The size correction (after Kumagai and Oba) uses a static permittivity of 9.2 to 10.2 by axis.", "Only the nearest neighbours are listed, so longer bonds may be left out.", "The remaining notes are on the crystal's structure and ground state.", "r²SCAN puts Cu's and Ag's filled d levels too high, so such a compound's gap is typically 0.6 to 1.1 eV too narrow, and can close."], "caution": "Some of these results are doubtful; see the notes after them.", "structure": {"cell": {"a": 12.006, "b": 5.363, "c": 5.373, "beta": 116.04}, "sites": [["Cu", "4c", 0.2502, 0, 0.2811], ["Zn", "2a", 0, 0.4911, 0], ["Si", "2b", 0, 0.0148, 0.5], ["Se", "4c", 0.1277, 0.7682, 0.8631], ["S", "4c", 0.1204, 0.2381, 0.3859]], "relaxed_in": "r²SCAN", "starting_structure": "a calculated one from the Open Quantum Materials Database"}, "values": {"host_band_gap_eV": 2.62, "stable_charges": [1, -1], "transition_levels": [{"charges": "+1/-1", "above_valence_band_eV": 1.94, "below_conduction_band_eV": 0.68}]}, "ground_state": {"method": "r²SCAN", "program": "our DFT code", "energy_above_hull_meV_per_atom": 10, "magnetic_order": "none"}, "notes_on_the_results": {"notes": ["VASP then ran DD-RSH-CAM on three of the defect's structures and on the perfect cell, with the atoms held. Those are the states that were stable in r²SCAN or might become so, and the hybrid hasn't tested any other charge. The valence-band top is the perfect cell's highest level, moved by r²SCAN's step from its k-point to the true top, and the gap of 2.6 eV is DD-RSH-CAM's by our DFT code. DD-RSH-CAM's share of exact exchange falls from 100% at short range to 13% at long range, which is the inverse of the crystal's electronic permittivity, and is half way between at 0.4 Å. In our tests DD-RSH-CAM gives Cu₂O its measured gap, but makes those of CuCl, CuBr and CuI 0.5 to 0.8 eV too wide.", "As the Fermi level rises through the gap, the defect's charge goes from +1 to −1. (+1/−1) lies 1.94 eV above the valence-band top and 0.68 eV below the conduction-band bottom. It takes more than one electron at once (negative U), and there the charge 0 lies 0.65 eV higher by a hydrogen-like estimate.", "Counting from the valence-band top, the study from r²SCAN's energies, in HSE06's gap of 2.1 eV, has (+1/−1) at 1.45 eV. That puts (+1/−1) 0.61 eV below HSE06's conduction-band bottom.", "At a charge of +1, it has 1 Si at 1.62 Å, where S had 1 Si at 2.16 Å, 2 Cu at 2.27 Å and 1 Zn at 2.37 Å (of which 2 Cu are now 3.28 to 3.34 Å away and 1 Zn is now 3.09 Å away), and lies 0.7 Å off the site. At a charge of −1, it has 1 Zn at 1.97 Å and 2 Cu at 2.15 to 2.20 Å, where S had 1 Si at 2.16 Å, 2 Cu at 2.27 Å and 1 Zn at 2.37 Å (of which 1 Si is now 3.16 Å away), and lies 1.1 Å off the site, and one Zn atom has moved 1.0 Å towards the defect's site.", "At a charge of +1, DD-RSH-CAM leaves a force of 0.8 eV/Å, net of any in the perfect cell, on an atom, so that state might gain up to some tenths of an eV by relaxing."]}, "run_times": {"this_property": ["Our DFT code, r²SCAN DFPT permittivity and Born charges with their ground state (8 atoms, 128 k-points, further k-points of its own for the field's response): 56 s on 16 vCPUs (AMD EPYC).", "Our DFT code, RPA@r²SCAN dielectric matrix at one q-point with its ground state (8 atoms, 4 k-points, 648 empty bands, 150 eV screening cutoff): 11 s on 16 vCPUs (AMD EPYC).", "Our DFT code, DD-RSH-CAM single point (8 atoms, 5×5×5 k-mesh): 87 s on 16 vCPUs (AMD EPYC).", "Our DFT code, DD-RSH-CAM's screened stand-in single point with band energies (8 atoms, 5×5×5 k-mesh, bands at 2 k-points): 2.6 min on 16 vCPUs (AMD EPYC).", "Our DFT code, r²SCAN single point (8 atoms, 60 k-points): 18 s on 4 vCPUs (AMD EPYC 7R13).", "Our DFT code, HSE06 single point with band energies (8 atoms, 5×5×5 k-mesh, bands at 2 k-points): 68 s on 16 vCPUs (AMD EPYC).", "Our DFT code, r²SCAN single point with band energies (8 atoms, 128 k-points, bands at 4 k-points): 18 s on 4 vCPUs (Intel Xeon 6975P-C).", "Our DFT code, r²SCAN DFPT Γ-point phonons, permittivity and Born charges with their ground state (8 atoms, 128 k-points, further k-points of its own for the field's response): 6 s on one H100 GPU.", "pydefect, finite-size charge corrections, 13 runs: 2 to 3 s each on 4 vCPUs, summing to 30 s.", "Its runs, timed or not, include those on the perfect crystal, and the semilocal search for the defect's structures."]}}